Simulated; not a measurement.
{"formula": "Y2ScZnC", "space_group": "P4/mmm", "property": "optical response and colour of a metal", "method": {"name": "r²SCAN", "program": "dft", "known_error": "In our tests on 21 metals, its reflectance near 633 nm missed the measured one by 4 percentage points in the median, but by 19 to 28 in copper, TiN and AuAl₂, and in an earlier test by 38 in VN."}, "notes": ["The spectrum is that of independent particles, without local fields or spin–orbit coupling. The free electrons' damping isn't calculated, but taken as 0.1 eV. The transitions between bands are smeared by 0.1 eV, and their lifetimes, which would smooth peaks and dips, are left out.", "A reflectance is a flat surface's at normal incidence, and the colour is that of its mirror reflection in daylight. They and ε are means over polarisations. The film is free-standing and has that mean ε, and the sunlight is AM1.5G. The sphere is far smaller than the wavelength, and a value for a range is a mean over photon energy. The dip is the lowest clear local minimum from 390 to 750 nm, and its place is only rough.", "The lowest plasmon is taken as the first energy at which ε₁ rises through zero with an ε₂ under 2, or under 5 if that zero is sharp. The strongest peak of energy loss can lie far higher."], "values": {"unscreened_plasma_energy_of_free_electrons_eV": 2.21, "least_unscreened_plasma_energy_over_polarisations_eV": 1.57, "polarisation_of_plasmon_and_onset": "along c", "lowest_plasmon_eV": 7.57, "interband_onset_eV": null, "reflectance_percent": {"450 nm": 48, "550 nm": 42, "633 nm": 38, "650 nm": 40}, "permittivity_at_633_nm": {"ε1": 4.4, "ε2": 11}, "dip_in_reflectance": {"wavelength_nm": 610, "reflectance_percent": 37}, "interband_ε2": {"0.5 eV": 23, "0.75 eV": 19, "1 eV": 18, "1.25 eV": 16, "1.5 eV": 17, "2 eV": 10, "3 eV": 12, "5 eV": 5.8}, "colour_CIELAB": {"L*": 70, "a*": -4, "b*": -6, "C*": 7}, "sunlight_absorbed_by_an_opaque_piece_percent": 54, "daylight_through_a_10_nm_film_percent": 33, "width_of_hyperbolic_range_eV": 0.0, "absorption_of_a_small_sphere_in_water_um2_per_um3": {"400 to 700 nm": 15, "700 to 1350 nm": 6.6}, "mean_interband_ε2_from_800_to_2500_nm": 18}, "structure": {"cell": {"a": 4.936, "c": 4.415}, "sites": [["Y", "2e", 0, 0.5, 0.5], ["Sc", "1a", 0, 0, 0], ["Zn", "1c", 0.5, 0.5, 0], ["C", "1b", 0, 0, 0.5]], "relaxed_in": "r²SCAN", "starting_structure": "a calculated one from the Alexandria database"}, "ground_state": {"method": "r²SCAN", "program": "dft", "energy_above_hull_meV_per_atom": 39, "magnetic_order": "none"}, "notes_on_the_results": {"notes": ["The free electrons' plasma energy is 2.21 eV (1.6 across c and 3.1 along c). The plasmon is given for light polarised along c, where the crystal conducts best. That polarisation's ε₁ first rises through zero at 1.17 eV, but with an ε₂ of 14 that is too damped to count as a plasmon. The lowest zero that is sharp, or has little loss, is the plasmon at 7.57 eV. By axis, the lowest plasmons are: none under 8 eV (a zero at 0.34 eV is too damped) across c and 7.57 eV (a zero at 1.17 eV is too damped) along c.", "Up to 8 eV, the mean ε₂ of the transitions between bands has a local peak of 16 at 2.5 eV. For light polarised along c, the ε₂ of the transitions between bands is already over 1 at 0.3 eV, the lowest energy that is looked at, so no onset is given. A clear window, in which it stays under 1 just above the plasmon, is looked for only where the plasmon lies under 5 eV.", "At 633 nm, depending on the polarisation, it reflects 40% across c and 34% along c, a contrast of 6 points.", "Between 0.5 and 5 eV, a small sphere of it in water absorbs with its most prominent peak at 1.92 eV, where its cross-section for each volume is 13 μm² per μm³ and ε is 2.5 + 12i for the polarisation that absorbs most. By 5 eV that cross-section has risen further, to 78. The sphere's plasmon needs ε₁ near −3.5 and a small ε₂.", "From 4.31 eV to 5.58 eV, ε₁ is negative for one polarisation and positive for another, and that is the widest of several such stretches. But to count as hyperbolic it has to be larger in size than ε₂ in both, and no such range is 0.05 eV wide. Within that stretch it comes nearest at 4.44 eV, where ε is −1.3 + 5.6i across c and 0.87 + 6.1i along c."]}, "run_times": {"this_property": ["r²SCAN single point with independent-particle optics (5 atoms, 588 k-points, 294-point k-mesh for the optics, 72 bands, k·p interpolation between the k-points): 31 s on 4 vCPUs (AMD EPYC)."]}}